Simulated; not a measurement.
{"material": "P6₃/mmc Nd(0001) on P4/mmm FePt(001)", "family": "joints between two conductors", "design": {"substrate": "FePt", "film": "Nd", "fit": 1}, "method": "One abrupt interface between two stoichiometric slabs in vacuum, at 0 K, with the film strained to the substrate. Indices are on the axes of each space group's standard setting. Each crystal was relaxed beforehand in r²SCAN+rVV10 in VASP. The learned potential PET-MAD ranked its faces and endings, and with D3 chose the arrangement, and but for magnetic metals and some other magnets set the film's thinning and inner displacements and each slab's far face, which DFT holds as they are. r²SCAN+rVV10 in our DFT code (PAW, 480 eV, dipole correction) relaxed up to 6 Å on each side of the interface, and the same atoms of each slab alone, for up to three pairs of endings. The values are those of the pair with the highest work of separation less the cost of its two cuts, which is the potential's less what the bare slabs gain in DFT.", "check_against_measurements": {"summary": "The works were compared with published values for 30 pairs. The 6 pairs of solid elements, whose values rest on estimated surface energies, were 0.27 J/m² off (root mean square), but the 24 of a metal on a carbide, nitride or boride, mostly measured as liquid drops and then raised by 28% (the median by which the solid metals' calculated surface energies exceed their liquids' measured surface tensions), were 1.3 J/m² too high on average, and their differences hardly beat predicting none (1.15 against 1.26 J/m²). The work functions of 41 faces, nearly all of elements, were 0.31 eV off, and 0.11 eV too low on average. Works between other compounds, and the distance, are unchecked. About a fifth of the library was added after this comparison: most of its magnets, ordered alloys and semimetals, every crystal of over 24 atoms, and those with Pr, Nd or a noble gas.", "properties": {"work of separation": {"bar": "missed, with an error in a change of 1.18 J/m², against a bar of 0.45 and 1.44 for predicting no change", "least_change_taken_as_resolved": "1.45 J/m²"}, "contact potential": {"bar": "missed, with an error in a change of 0.41 eV, against a bar of 0.30 and 0.82 for predicting no change", "least_change_taken_as_resolved": "0.45 eV"}}}, "warnings": ["The 4f electrons of Nd are held in the core, as for a trivalent atom, by pslibrary's PAW files with an added f projector that was set by agreement with VASP.", "Nothing tests how far the two crystals would react in time, or whether this interface could be grown. Other faces, endings or oxygen contents can give very different values."], "substrate": {"formula": "FePt", "space_group": "P4/mmm", "lattice_lengths_A": [2.727, 2.727, 3.709], "face": "(001)", "cells_in_the_ending": 1, "outer_planes_before_relaxing": "Pt, Fe at 1.9 Å", "on_the_relaxed_bare_face": "each element's outermost atom lies at a depth of 0.0 Å for Pt and 1.8 Å for Fe", "bare_work_function_eV": 5.17}, "film": {"formula": "Nd", "space_group": "P6_3/mmc", "lattice_lengths_A": [3.691, 3.691, 11.843], "face": "(0001)", "cells_in_the_ending": 1, "outer_planes_before_relaxing": "Nd, Nd at 3.0 Å", "note": "The lattice lengths are the unstrained crystal's, and the bare levels the strained film's.", "bare_work_function_eV": 3.31}, "fit": "3 cells of Nd(0001) on 5 of FePt(001), with [11-20] along [110], in 37.2 Å² and 52 atoms; the film is strained by +4.5% and +0.6% in the plane and −3.1% along its normal", "values": {"work_of_separation_J_per_m2": 3.92, "shortest_distance_across_A": 2.72, "contact_potential_eV": -1.86}, "standard_errors": {"work_of_separation_J_per_m2": 0.51, "contact_potential_eV": 0.32, "shortest_distance_across_A": 0.02}, "definitions": {"work_of_separation_J_per_m2": "The energy to part the interface into two relaxed slabs, with the film still strained.", "shortest_distance_across_A": "The shortest distance between an atom of the substrate and one of the film.", "contact_potential_eV": "The film's work function less the substrate's, on the bare faces that join.", "standard_errors": "Rough allowances for tied endings, a field in a slab, charge in r²SCAN's bands or a semimetal's gap on the k-mesh. They aren't statistical, and leave out the method's own error."}, "search": ["the learned potential PET-MAD, with D3's dispersion, relaxed 32 placings of 2 pairs of endings, and has a work of separation of 3.65 J/m² for this one", "FePt ends, before relaxing and in one cell of its face, in Pt, Fe at 1.9 Å", "Nd ends, before relaxing and in one cell of its face, in Nd, Nd at 3.0 Å", "the potential has no spin, and was given Cr in place of Fe and La in place of Nd", "in the search, ferromagnetic FePt kept its bulk's structure throughout"], "other_endings": ["in the same DFT with FePt ending in Fe, Pt at 1.9 Å, which ranks 1.06 J/m² behind: contact potential −1.22 eV and work of separation 2.89 J/m², with a bare work function of 4.54 eV for FePt and Nd–Fe nearest across (its joined cell's furthest atom, of Nd, moved 1.12 Å)", "another pair of endings ties with the first, in this ranking or in the potential's alone, so its values could have come first"], "bonding": "shortest distance across 2.72 Å (Nd–Pt, the film's atom first); contacts within 1.17 times their covalent radii and 0.7 Å of both atoms' shortest: Nd–Pt 32.3 per nm² at 2.72–3.38 Å", "structure": {"cell_A": [[2.727, 2.727, 0.0], [-8.182, 5.454, 0.0], [0.0, 0.0, 38.4]], "symbols": "Fe Pt Fe Pt Fe Pt Fe Pt Fe Pt Fe Pt Fe Pt Fe Pt Fe Pt Fe Pt Fe Pt Fe Pt Fe Pt Fe Pt Fe Pt Fe Pt Fe Pt Fe Pt Fe Pt Fe Pt Nd Nd Nd Nd Nd Nd Nd Nd Nd Nd Nd Nd", "substrate_atoms": 40, "positions_from_the_learned_potential_A": [[-5.45, 5.45, 7.2], [-4.09, 6.82, 9.05], [-5.45, 5.45, 10.9], [-4.09, 6.82, 12.76], [-5.45, 5.45, 14.61], [-4.09, 6.82, 16.47], [-5.45, 5.45, 18.32], [-4.09, 6.82, 20.18], [-2.73, 2.73, 7.2], [-1.36, 4.09, 9.05], [-2.73, 2.73, 10.9], [-1.36, 4.09, 12.76], [-2.73, 2.73, 14.61], [-1.36, 4.09, 16.47], [-2.73, 2.73, 18.32], [-1.36, 4.09, 20.18], [-2.73, 5.45, 7.2], [-4.09, 4.09, 9.05], [-2.73, 5.45, 10.9], [-4.09, 4.09, 12.76], [-2.73, 5.45, 14.61], [-4.09, 4.09, 16.47], [-2.73, 5.45, 18.32], [-4.09, 4.09, 20.18], [0.0, 0.0, 7.2], [1.36, 1.36, 9.05], [0.0, 0.0, 10.9], [1.36, 1.36, 12.76], [0.0, 0.0, 14.61], [1.36, 1.36, 16.47], [0.0, 0.0, 18.32], [1.36, 1.36, 20.18], [0.0, 2.73, 7.2], [-1.36, 1.36, 9.05], [0.0, 2.73, 10.9], [-1.36, 1.36, 12.76], [0.0, 2.73, 14.61], [-1.36, 1.36, 16.47], [0.0, 2.73, 18.32], [-1.36, 1.36, 20.18], [-6.15, 7.1, 31.2], [0.56, 3.13, 28.47], [-0.2, 0.98, 25.39], [0.71, 2.64, 22.59], [-2.51, 6.19, 31.2], [-6.71, 4.95, 28.47], [-4.71, 5.74, 25.5], [-5.85, 5.0, 22.57], [-1.6, 2.55, 31.2], [-3.07, 4.04, 28.47], [-1.05, 4.81, 25.39], [-2.76, 3.41, 22.57]], "relaxed_positions_A": [[-5.45, 5.45, 7.2], [-4.09, 6.82, 9.05], [-5.45, 5.45, 10.9], [-4.09, 6.82, 12.76], [-5.45, 5.45, 14.61], [-4.1, 6.81, 16.46], [-5.5, 5.42, 18.26], [-4.15, 6.76, 20.06], [-2.73, 2.73, 7.2], [-1.36, 4.09, 9.05], [-2.73, 2.73, 10.9], [-1.36, 4.09, 12.76], [-2.73, 2.73, 14.61], [-1.36, 4.1, 16.47], [-2.67, 2.73, 18.33], [-1.32, 4.14, 20.2], [-2.73, 5.45, 7.2], [-4.09, 4.09, 9.05], [-2.73, 5.45, 10.9], [-4.09, 4.09, 12.76], [-2.73, 5.45, 14.61], [-4.09, 4.08, 16.47], [-2.72, 5.42, 18.3], [-4.14, 4.09, 20.07], [0.0, 0.0, 7.2], [1.36, 1.36, 9.05], [0.0, 0.0, 10.9], [1.36, 1.36, 12.76], [0.0, 0.0, 14.61], [1.35, 1.37, 16.47], [-0.03, 0.02, 18.31], [1.36, 1.34, 20.08], [0.0, 2.73, 7.2], [-1.36, 1.36, 9.05], [0.0, 2.73, 10.9], [-1.36, 1.36, 12.76], [0.0, 2.73, 14.61], [-1.36, 1.38, 16.47], [0.0, 2.79, 18.33], [-1.32, 1.42, 20.22], [-6.05, 7.01, 31.22], [0.66, 3.04, 28.48], [-0.0, 0.89, 25.53], [0.6, 2.68, 22.48], [-2.41, 6.1, 31.22], [-6.61, 4.86, 28.48], [-4.4, 5.61, 25.52], [-5.89, 5.1, 22.36], [-1.5, 2.46, 31.22], [-2.97, 3.95, 28.48], [-0.9, 4.56, 25.54], [-2.83, 3.45, 22.47]], "largest_force_eV_per_A": 0.07}, "run_times": ["structure search with the learned potential PET-MAD and D3 (52 atoms): 88 s on 16 vCPUs (AMD EPYC).", "r²SCAN+rVV10 relaxation of a slab in our DFT code, 3 runs (40 to 52 atoms): 54 to 1,483 s each on 16 vCPUs (AMD EPYC).", "r²SCAN+rVV10 single point of a slab in our DFT code, 4 runs (40 to 52 atoms): 57 to 1,162 s each on 16 vCPUs (AMD EPYC).", "r²SCAN+rVV10 relaxation of a slab in our DFT code, 2 runs (12 to 52 atoms): 90 to 4,815 s each on 16 vCPUs (AMD EPYC).", "r²SCAN+rVV10 single point of a slab in our DFT code (12 atoms): 28 s on 16 vCPUs (AMD EPYC).", "r²SCAN+rVV10 relaxation of a slab in our DFT code (52 atoms): 5,104 s on 16 vCPUs (AMD EPYC)."]}